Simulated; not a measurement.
{"formula": "NiSO4·H2O", "space_group": "C2/c", "property": "relaxed structure and ground state", "method": {"name": "r²SCAN+rVV10", "program": "dft", "in_general": "The crystal is relaxed with density functional theory in a plane-wave PAW code, using r²SCAN+rVV10, with spin. That is r²SCAN, a meta-GGA functional, with the nonlocal rVV10 term for dispersion forces. DFT starts from a learned potential's guess (PET-MAD or PET-OMat) where that lies near the starting structure, and from the starting structure too where the guess goes far. A few collinear magnetic orders are tried wherever a moment survives, and the relaxation keeps the starting symmetry unless such an order lowers it. All this is at 0 K, for perfectly ordered crystals, without zero-point energy, spin–orbit coupling or a Hubbard U."}, "values": {"volume_Å3_per_atom": 9.29, "density_g_per_cm3": 3.43, "formation_energy_eV_per_atom": -1.371, "cohesive_energy_eV_per_atom": 4.36, "band_gap_eV": 3.27, "least_direct_gap_eV": 3.3, "magnetic_order": "antiferromagnetic", "net_spin_moment_μB_per_formula_unit": 0.0, "largest_atomic_spin_moment_μB": 1.69}, "structure": {"cell": {"a": 6.741, "b": 7.611, "c": 7.341, "beta": 117.33}, "sites": [["Ni", "4c", 0.25, 0.25, 0], ["H", "8f", 0.087, 0.0435, 0.7027], ["S", "4e", 0, 0.4085, 0.25], ["O", "4e", 0, 0.8803, 0.25], ["O", "8f", 0.0134, 0.2988, 0.0913], ["O", "8f", 0.2024, 0.4774, 0.8426]], "relaxed_in": "r²SCAN+rVV10", "starting_structure": "a measured one from the Crystallography Open Database", "before_relaxation": {"space_group": "C2/c", "cell": {"a": 6.804, "b": 7.618, "c": 7.399, "beta": 117.01}, "sites": [["Ni", "4c", 0.25, 0.25, 0], ["H", "8f", 0.065, 0.055, 0.706], ["S", "4e", 0, 0.4076, 0.25], ["O", "4e", 0, 0.8806, 0.25], ["O", "8f", 0.0178, 0.2977, 0.0953], ["O", "8f", 0.1995, 0.4789, 0.8445]]}}, "measured": ["Measured at 113 K: a = 6.804 Å, b = 7.618 Å, c = 7.399 Å and β = 117.01° (Talla et al., American Mineralogist 105, 1472, 2020; COD 9017870). The relaxed volume is 2.1% smaller. In the measured cell, the relaxed fractional coordinates put every atom but H within 0.04 Å of its measured place, and every H within 0.19 Å. A measured place of H is often rough, above all where it was found with X-rays, which hardly see H and put it too near the atom that it is bonded to."], "notes_on_the_results": {"notes": ["Relaxed NiSO₄·H₂O: space group C2/c, 18 atoms in the primitive cell, 9.29 Å³ per atom, 3.43 g/cm³", "Neighbours: Ni has 6 O (2 at 2.02, 2 at 2.03 and 2 at 2.09 Å) [NiO₆ octahedron, angles 85 to 95°]. H has 1 O at 0.99 Å, and faces 1 O at 1.68 Å (O–H···O 159°). S has 4 O (2 at 1.47 and 2 at 1.49 Å). O1 has 2 H at 0.99 Å (109° apart) and 2 Ni at 2.09 Å (Ni–O–Ni 123°). O2 has 1 S at 1.47 Å and 1 Ni at 2.03 Å (S–O–Ni 135°). O3 has 1 S at 1.49 Å and 1 Ni at 2.02 Å (S–O–Ni 129°). The shortest Ni–Ni distance is 3.67 Å.", "DFT ends in this structure both from the starting structure and from a learned potential's guess.", "Formation energy: −1.371 eV per atom, from ferromagnetic fcc Ni (space group Fm-3m), H₂ molecules, orthorhombic S₈ (space group Fddd) and O₂ molecules.", "Magnetism: antiferromagnetic, with no net moment. Spins are opposed in all of the Ni–Ni pairs at 3.67 Å and in all at 5.08 Å. The spins form alternating (100) layers, 3.0 Å apart. The moments within atomic spheres, whose radii are about 0.4 of each atom's shortest bond and so grow with it, are Ni ±1.69, O2 ±0.03 μB.", "This is the lowest state found from ten collinear starts. On the structure relaxed from parallel spins, rougher runs with fewer k-points give the states these energies in meV per Ni, by the share of Ni–Ni pairs that are opposed: this order (all at 3.67 Å and all at 5.08 Å), −4.3; all at 3.67 Å and half at 5.08 Å, −3.7; half at 3.67 Å and all at 5.08 Å, −2.7; all at 3.67 Å and none at 5.08 Å, −2.2; parallel, 0. With the full k-points, and relaxed only where that promised a gain, this state lies 4.3 meV per Ni below parallel spins. Relaxing this order promised next to no gain, so its structure is the one to which the parallel start relaxed. The list leaves out further states, from −1.9 up.", "Band gap (r²SCAN+rVV10): 3.27 eV, indirect. The least direct gap is 3.30 eV. That is in the zone of the magnetic cell, which is twice as large as the crystal's primitive cell and folds its bands."]}, "run_times": {"this_calculation": ["r²SCAN+rVV10 single point, 13 runs (spin-polarised): from 5 s (18 atoms, 36 k-points, light settings) to 33 s (36 atoms, 120 k-points) on 16 vCPUs, summing to 2.9 min.", "r²SCAN+rVV10 single point, 5 runs (18 atoms, light settings): from 7 s (36 k-points) to 11 s (48 k-points, spin-polarised) on 4 vCPUs (Intel Xeon), summing to 48 s.", "r²SCAN+rVV10 relaxation, 2 runs (18 atoms, spin-polarised): 7 s (63 k-points, 7 steps) and 7 s (36 k-points, 8 steps) on 16 vCPUs (AMD EPYC).", "r²SCAN+rVV10 single point with band energies, 3 runs (36 atoms, 120 k-points, spin-polarised): from 35 s (bands at 15 k-points) to 51 s (bands at 33 k-points) on 16 vCPUs (Intel Xeon), summing to 2.2 min.", "Together these used 88 vCPU-minutes."]}}